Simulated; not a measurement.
{"formula": "Ba2Ir2Ga", "space_group": "C2/c", "property": "Mössbauer parameters", "of": {"nucleus": "193Ir"}, "method": {"name": "r²SCAN", "program": "dft", "known_error": "These runs use's own PAW data, which differ from the ground state's."}, "notes": ["Spin–orbit coupling is left out, which can move the gradients at and beside Ir. In our tests it moved some heavy elements' by next to nothing, and Bi's in Bi₂Se₃ by over half."], "structure": {"cell": {"a": 10.136, "b": 6.447, "c": 7.836, "beta": 101.52}, "sites": [["Ba", "8f", 0.146, 0.1367, 0.1372], ["Ir", "8f", 0.1401, 0.3521, 0.5106], ["Ga", "4e", 0, 0.5666, 0.25]], "relaxed_in": "r²SCAN", "starting_structure": "a calculated one from the Alexandria database"}, "values": {"sites": {"Ir": {"isomer_shift_mm_per_s": 1.43, "quadrupole_splitting_mm_per_s": -3.76, "Vzz_1e21_V_per_m2": -23.3, "asymmetry": 0.54, "Vzz_axis": "towards a neighbouring Ir"}}}, "ground_state": {"method": "r²SCAN", "program": "dft", "energy_above_hull_meV_per_atom": 75, "magnetic_order": "none"}, "notes_on_the_results": {"notes": ["The parameters are for atoms at rest. Velocities are for the γ ray of 73 keV. The splitting has the sign of eQVzz, for the ground level's tabulated quadrupole moment Q of +751 mb (Stone, IAEA, INDC(NDS)-0833, 2021).", "By Löwdin's projections in the DFT code, Ir's d orbitals hold 8.16 electrons, and dxy + dx²−y² − (dxz + dyz)/2 − dz² is +0.26, with z along the axis of Vzz. These counts move charge from anions to cations, so they compare only between sites with like neighbours, and to about 0.03 electron. A positive imbalance makes Vzz more positive, but uneven p orbitals, which aren't counted, often outweigh it.", "The isomer shift is against Ir metal, from the density at the nucleus by a straight line that is fitted to the measured shifts of 7 sites. So few sites make the known error itself unsure, and five of them are complex ions, which we calculated in salts of our own choice."]}, "run_times": {"this_property": ["r²SCAN single point with electric field gradients (10 atoms, 1,680 k-points): 95 s on 16 vCPUs (Intel Xeon).", "r²SCAN single point with electric field gradients on a coarser k-mesh as a check (10 atoms, 768 k-points): 1.9 min on 4 vCPUs (Intel Xeon).", "r²SCAN single point (10 atoms, 384 k-points): 21 s on 16 vCPUs (AMD EPYC).", "Together these used 39 vCPU-minutes."]}}